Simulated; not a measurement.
{"material": "an amorphous solid of 25.0% Na₂O, 75.0% SiO₂ by moles", "nominal_atomic_percent": {"Na": 16.67, "O": 58.33, "Si": 25.0}, "how_its_cells_were_made": "The learned potential PET-MAD-S 1.6 cooled 6 melts of about 96 atoms (starting temperature 3500 to 4200 K) at 77 to 93 K/ps, with its pressure corrected to DFT's, to 45% of their starting temperature, and then to 300 K in a few ps. VASP, in r²SCAN+rVV10 without spin, then relaxed each glass's atoms and volume at 0 K. Springs kept the hot anions from pairing. So fast a quench leaves more disorder than a real glass has, and the composition may really crystallise or unmix.", "cells": 6, "density": {"method": "The volume that VASP's r²SCAN+rVV10 gave after the learned potential's quench.", "known_error": "It was 4% from the measured density (root mean square) in 45 oxide glasses and dense films.", "g_per_cm3": 2.38}, "thermal_conductivity": {"method": "Calculated by the harmonic theory of Allen and Feldman, in r²SCAN+rVV10 without spin, by our plane-wave PAW DFT code. That relaxed each cell's atoms again at its volume, to 0.003 eV/Å, and found its force constants by perturbation theory, at 500 eV and Γ. They were interpolated to 4×4×4 wavevectors, with the long-ranged forces of the Born charges. A mode's diffusivity sums its couplings to the others by the heat flux, and we gave that sum's delta function a Gaussian's standard deviation of 1.3 meV, which is four spacings of the lower half of the modes. The modes have Bose–Einstein statistics, and the structure is frozen at every temperature. Anharmonicity, the long free paths of sound waves, any electrons' heat and a film's interfaces are left out.", "known_error": "It usually reads low, and it failed its check on films. For about 55 bulk oxide glasses at room temperature, it gave a median 0.8 of the measured value, and 0.65 to 1.1 for eight in ten. About a quarter of those were measured as diffusivities, which we multiplied by our own heat capacities. For 19 oxide and nitride films the median was 0.8 too, but that range was 0.5 to 1.6, and it predicted the changes between one laboratory's films no better than assuming none. In–Zn and In–Ga–Zn oxides read 0.45 to 0.75, and no oxide of Hf or Zr could be checked. Other temperatures are nearly unchecked, and the cold values can be much lower still, as Si₃N₄'s was at 100 K.", "numerical_tests": "In tests on three to fourteen oxide cells each, other k-points, a higher cutoff or HSE06 moved the value at 300 K by under 2%. Twice the atoms moved Al₂O₃'s by 2%, and SiO₂'s by −1 ± 8%. VASP's force constants, with our own sum, agreed within 3% in two cells.", "at_300_k_w_per_m_k": 0.748, "its_standard_error_over_the_cells": 0.03, "by_cell_at_300_k_w_per_m_k": {"1": 0.782, "2": 0.714, "3": 0.74, "4": 0.782, "5": 0.841, "6": 0.626}, "thermal_diffusivity_at_300_k_mm2_per_s": 0.384, "by_temperature_w_per_m_k": {"100 K": 0.414, "150 K": 0.549, "200 K": 0.638, "250 K": 0.701, "300 K": 0.748, "400 K": 0.813, "500 K": 0.854, "600 K": 0.881}}, "minimum_thermal_conductivity": {"method": "Cahill and Pohl's formula, for comparison, with the speeds of sound from Voigt's averages of VASP's r²SCAN+rVV10 elastic constants. For those a learned potential proposed how the ions follow a strain.", "known_error": "For about 75 oxides and nitrides, the value at 300 K was a median 1.0 times the measured one, and 0.7 to 1.6 for eight in ten. Such cells' Young's moduli average about a fifth under the measured ones, so the speeds are probably a tenth low.", "longitudinal_and_transverse_speeds_km_per_s": [5.14, 3.04], "at_300_k_w_per_m_k": 0.96, "at_high_temperature_w_per_m_k": 1.1}, "thermodynamics": {"method": "Our harmonic sums over the same r²SCAN+rVV10 modes of our DFT code, at constant volume.", "known_error": "They weren't checked against measurements. They leave out anharmonicity, expansion, the glass transition and the configurational entropy.", "heat_capacity_j_per_g_k": {"100 K": 0.349, "150 K": 0.511, "200 K": 0.636, "250 K": 0.735, "300 K": 0.816, "400 K": 0.936, "500 K": 1.02, "600 K": 1.07}, "vibrational_entropy_at_300_k_j_per_k_and_mole_of_atoms": 17.7, "zero_point_energy_mev_per_atom": 89.4}, "vibrations": {"method": "Our sums over the same harmonic r²SCAN+rVV10 modes and Allen–Feldman diffusivities of our DFT code, with the cells pooled. A participation ratio is 1 where all atoms share a mode's energy equally.", "known_error": "They weren't checked against measurements. In four cells of various glasses, VASP's wavenumbers agreed within about 5 cm⁻¹ (root mean square). So small a cell describes the lowest band poorly, and overstates a localised mode's participation ratio.", "columns": ["per cent of the modes", "their mean diffusivity in mm²/s", "per cent of the conductivity at 300 K", "their mean participation ratio at Γ", "per cent of the infrared intensity at Γ, by the Born charges of every cell"], "by_wavenumber_per_cm": {"0 to 100": [8.8, 0.658, 22.6, 0.32, 0.7], "100 to 200": [16.6, 0.491, 30.8, 0.34, 2.3], "200 to 300": [14.7, 0.379, 19.6, 0.38, 3.2], "300 to 400": [12.1, 0.292, 11.1, 0.42, 4.3], "400 to 500": [11.4, 0.269, 8.4, 0.42, 10.7], "500 to 600": [4.4, 0.148, 1.5, 0.31, 2.3], "600 to 700": [4.5, 0.217, 1.8, 0.31, 2.8], "700 to 800": [5.7, 0.198, 1.7, 0.25, 6.4], "800 to 900": [3.0, 0.08, 0.3, 0.14, 4.6], "900 to 1000": [4.5, 0.108, 0.4, 0.11, 24.0], "1000 to 1100": [8.5, 0.192, 1.1, 0.21, 25.7], "1100 to 1200": [5.5, 0.248, 0.7, 0.17, 12.6], "1200 to 1300": [0.3, 0.088, 0.0, 0.03, 0.7]}}, "dielectric_response": {"method": "Perturbation theory in r²SCAN+rVV10 by our DFT code, on a shifted 2×2×2 mesh, with the ions' part from the harmonic modes at Γ. One soft mode can dominate that part in a cell, so these are medians over every cell.", "known_error": "These weren't themselves checked against measurements. In 356 oxide cells both constants were a median 2% above those of a method in VASP, whose static constant erred by about 25% against measured oxides. That one was 1.6 to 1.8 times too high for five of nine films with much La or Zr, and only 0.4 to 0.6 of the four highest measured constants, those of Nb₂O₅, SrTa₂O₆, LaLuO₃ and a bismuth borate.", "electronic_dielectric_constant": 2.25, "static_dielectric_constant": 5.84, "mean_born_charges_e": {"Na": 1.06, "O": -1.59, "Si": 3.01}}, "run_times": ["r²SCAN+rVV10 relaxation, perturbation theory with a field and Allen–Feldman sums in our DFT code, 6 runs (96 to 99 atoms): 284 to 442 s each on 16 vCPUs (AMD EPYC)."]}